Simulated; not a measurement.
{"formula": "Sn2VF6", "space_group": "P-3m1", "property": "magnetocrystalline anisotropy and orbital moments", "method": {"name": "r²SCAN with spin–orbit coupling, in the projected form, by second variation", "program": "dft", "known_error": "On insulators with first-row d³ or high-spin d⁵ ions in our tests, it missed the measured anisotropy by up to 0.35 meV per magnetic atom. On eight of those in the DFT code, second variation missed by up to 0.13 meV, which was half of that crystal's measured value, and gave the wrong sign for one with a tiny anisotropy. r²SCAN has no unique form for spins that can tilt. On 60 random magnets with small cells, in the DFT code but with older PAW data and coarser k-meshes, the spin–orbit part in its multicollinear form, which we trust less, differed from the projected form's by a median of 21%, and had the other sign for 6. In the projected form, second variation came within 10% of self-consistent runs for 56 of the 58 of those that had both."}, "notes": ["In the calculated order, spins are opposed in all of the V–V pairs at 4.51 Å and in none at 5.99 Å. The real crystal's pattern can be another.", "Spin–orbit coupling is added to the collinear state by second variation. In r²SCAN the spin moments within atomic spheres are V ±2.29 μB. This calculation leaves out the U, so its moments and gap differ from the ground state's. Without spin–orbit coupling, and on a rough k-mesh, the gap is about 1.1 eV.", "The anisotropy is for 0 K, and includes the dipolar energy. We haven't tested the orbital moments against measurements.", "The remaining notes are on the crystal's structure and ground state.", "In our tests on five chlorides and bromides, the gap in r²SCAN with a U was up to 1.5 eV too narrow. We have tested no fluoride, whose gap may be several eV too narrow.", "r²SCAN+U can choose the wrong magnetic order, or give one to a crystal that really has none."], "caution": "Some of these results are doubtful; see the notes after them.", "values": {"anisotropy_constant_MJ_per_m3": -0.03, "anisotropy_energy_meV_per_magnetic_atom": -0.026, "easy_plane_at_right_angles_to": "c", "direction_is_clear_of_the_known_error": false, "orbital_moments_μB": {"spins along c": {"V": -0.036}, "spins along a": {"V": -0.034}}}, "structure": {"cell": {"a": 5.994, "c": 4.508}, "sites": [["Sn", "2d", "1/3", "2/3", 0.473], ["V", "1a", 0, 0, 0], ["F", "6i", 0.1735, 0.8265, 0.7575]], "relaxed_in": "r²SCAN+U (U = 1 eV on V)", "starting_structure": "a calculated one from the Alexandria database"}, "ground_state": {"method": "r²SCAN+U", "program": "dft", "energy_above_hull_meV_per_atom": 103, "magnetic_order": "antiferromagnetic"}, "notes_on_the_results": {"notes": ["The spins come out lying in the plane at right angles to c. Along c they cost 0.0263 meV per magnetic atom more, so K = −0.0300 MJ/m³, to within about 0.0001 from the k-points and their smearing. K is less than semilocal functionals usually miss by in an insulator, so which direction is easier isn't settled.", "In meV per magnetic atom, the energy along a less that along c is made of −0.0021 from spin–orbit coupling in second variation and −0.0242 from the dipolar fields between the atoms (without a sample's shape). Half the change in each element's spin–orbit energy is Sn −0.0200, V +0.0178, F −0.0013. That splits what two elements cause together equally between them, and would add up to the first part if second order were exact.", "Orbital moments are means over a site's atoms, projected on orthogonalised (Löwdin) atomic orbitals, in second variation, and positive where parallel to the atom's spin.", "The elements' parts nearly cancel, so second variation may be far off a self-consistent result.", "The dipolar part is summed over the spin density of the run without spin–orbit coupling. It leaves out each atom's field on itself, taking an atom to be all the points that lie nearest to it. With touching spheres as the atoms, it would be −0.0185 meV per magnetic atom, in place of −0.0242.", "In its projected form, r²SCAN sees the spin density only along the direction that is being tested, so a tilt of the spins away from that direction has no exchange field.", "By the DFT code's own check, second variation's spin–orbit part may be off even in sign, through terms of higher order in the coupling or too coarse a k-mesh.", "The finest k-mesh has 600 points, with a smearing of 0.05 eV. The directions are compared by their free energies at that smearing. The PAW data and the cutoff, of 627 eV, are the defaults of the DFT code.", "The remaining notes are on the crystal's structure and ground state.", "The crystal's relaxation moved far from the starting structure.", "The crystal's relaxation began in space group P-3 with 9 atoms in the primitive cell, and ended within 0.03 Å of the higher symmetry of space group P-3m1."]}, "run_times": {"this_property": ["r²SCAN single point, 2 runs (18 atoms, spin-polarised): 27 s (36 k-points) and 31 s (75 k-points) on 4 vCPUs (Intel Xeon).", "NumPy and SciPy, dipolar sum over the spin density: 24 s on 4 vCPUs (Intel Xeon).", "r²SCAN single point with force-theorem magnetic anisotropy, continued from the converged state (18 atoms, 75 k-points, 600-point k-mesh for the non-self-consistent bands, spin-polarised): 8.0 min on 4 vCPUs (Intel Xeon).", "Together these used 37 vCPU-minutes."]}}